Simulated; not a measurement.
{"formula": "MnNiPdAl", "space_group": "I-4m2", "property": "Bader charges", "method": {"name": "r²SCAN, with Bader's analysis of the density", "program": "our DFT code", "known_error": "In our tests on over 100 crystals, our DFT code's and VASP's mean charges of an element differed by 0.01 e in the median, and by about 0.3 e at most, in perchlorates, where our DFT code's match a calculation with all the electrons."}, "notes": ["A Bader charge is not an oxidation state: in a salt it's usually smaller, and in an alloy it also counts how the atoms share the space.", "Our own script averages the atoms' charges, and gives any maximum of the density on a bond between two like atoms of a non-metal or metalloid to those atoms.", "Electrons between the atoms, as in an electride, count as an atom's unless the density has a maximum there.", "The remaining notes are on the crystal's structure and ground state.", "r²SCAN can give a metal moments that are too large, or that the real one lacks, and can choose the wrong order."], "values": {"mean_charges_e": {"Mn": 0.69, "Ni": -0.75, "Pd": -1.6, "Al": 1.66}, "mean_basin_volumes_Å3": {"Mn": 11.0, "Ni": 14.9, "Pd": 20.3, "Al": 7.2}}, "structure": {"cell": {"a": 4.023, "c": 6.589}, "sites": [["Mn", "2a", 0, 0, 0], ["Ni", "2c", 0, 0.5, 0.25], ["Pd", "2d", 0, 0.5, 0.75], ["Al", "2b", 0, 0, 0.5]], "relaxed_in": "r²SCAN", "starting_structure": "a calculated one from the Alexandria database"}, "ground_state": {"method": "r²SCAN", "program": "our DFT code", "energy_above_hull_meV_per_atom": 58, "magnetic_order": "ferromagnetic"}, "run_times": {"this_property": ["Our DFT code, r²SCAN single point with Bader charges (4 atoms, 4,000 k-points, spin-polarised): 3.7 min on 4 vCPUs (Intel Xeon)."]}}